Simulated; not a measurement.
{"formula": "CsBi3Se5", "space_group": "Pnma", "property": "the band gap in the modified Becke–Johnson potential, a semilocal stand-in for a hybrid", "method": {"name": "the mBJ potential, starting from the crystal as relaxed in r²SCAN+rVV10", "program": "VASP 6.6.1", "run_in": "mBJ", "in_general": "Tran and Blaha's potential (2009) is made for gaps. It is self-consistent on the ground state's structure and magnetic order, without spin–orbit coupling. In our tests against measured gaps, it erred by 0.2 eV without bias for 29 common s–p semiconductors, where r²SCAN was 0.55 too low. mBJ averaged 0.7 too low for wide-gap insulators, 0.4 for empty d shells and 1.3 for copper(I). Open d shells can be far off. VASP gives the potential and its levels, and our own scripts find the band edges.", "caveats": ["The authors of mBJ fitted its two parameters to the measured band gaps of 23 solids, and this crystal may have been among them."]}, "values": {"band_gap_in_mBJ_in_eV": 1.43, "excess_of_the_least_direct_gap_over_the_band_gap_in_mBJ_in_eV": 0.13}, "structure": {"cell": {"a": 22.584, "b": 4.148, "c": 12.421}, "sites": [["Cs", "4c", 0.2124, 0.25, 0.0108], ["Bi", "4c", 0.0252, 0.25, 0.1369], ["Bi", "4c", 0.1237, 0.25, 0.6968], ["Bi", "4c", 0.4254, 0.25, 0.9078], ["Se", "4c", 0.0623, 0.25, 0.9151], ["Se", "4c", 0.1558, 0.25, 0.4733], ["Se", "4c", 0.3004, 0.25, 0.2541], ["Se", "4c", 0.387, 0.25, 0.695], ["Se", "4c", 0.4805, 0.25, 0.1392]], "relaxed_in": "r²SCAN+rVV10", "starting_structure": "a measured one from the Crystallography Open Database"}, "notes_on_the_results": {"notes": ["Band gap in mBJ, by VASP, on the structure that r²SCAN+rVV10 gave: 1.43 eV, indirect, from a point near k = (0, 0.16, 0.2) to the zone-boundary point k = (0, 0, 0.5). At their nearest, the two edges' k-points lie 0.28 Å⁻¹ apart. The least direct gap is 1.56 eV, at the zone-boundary point k = (0.5, 0, 0.5). Here k is in the reciprocal axes of the conventional cell.", "The potential's strength c, which follows from the cell's mean of |∇ρ|/ρ, is 1.25. Becke and Johnson's own potential has c = 1.", "Band gap in r²SCAN+rVV10 itself, by our DFT code in the ground state: 1.25 eV, indirect, from a point near k = (0, 0.17, 0.24) to the zone-boundary point k = (0, 0, 0.5)."]}, "run_times": {"this_calculation": ["VASP, mBJ ground state and band-edge search (36 atoms, 10 k-points): 78 min on 16 vCPUs (Intel Xeon)."]}}